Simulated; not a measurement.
{"formula": "Ca2ZnPb", "space_group": "Fm-3m", "property": "band gap", "method": {"name": "HSE06, without phonons or spin–orbit coupling, but for the values that name the coupling", "program": "dft", "known_error": "In our tests HSE06 closed several narrow gaps, of up to 0.3 eV, and an optical one of 0.75 eV. A zero can also be false where the real crystal has a lower symmetry."}, "caution": "The crystal's structure or ground state is in some doubt; see the notes after the results.", "values": {"band_gap_eV": 0.0, "band_gap_with_spin_orbit_eV": 0.0}, "structure": {"cell": {"a": 7.58}, "sites": [["Ca", "8c", 0.25, 0.25, 0.25], ["Zn", "4a", 0, 0, 0], ["Pb", "4b", 0.5, 0.5, 0.5]], "relaxed_in": "r²SCAN", "starting_structure": "a calculated one from the Materials Project"}, "ground_state": {"method": "r²SCAN", "program": "dft", "energy_above_hull_meV_per_atom": 57, "band_gap_eV": 0.0, "band_gap_with_spin_orbit_eV": 0.0, "magnetic_order": "none"}, "notes_on_the_results": {"notes": ["The bands touch, cross or nearly do, so any gap is under 0.05 eV.", "The band edges aren't followed once the gap has closed, so how far the bands overlap or have crossed is unknown.", "When HSE06 is made self-consistent with spin–orbit coupling, any gap is still under 0.05 eV.", "The remaining notes are on the crystal's structure and ground state.", "The ground state's bands, in r²SCAN, touch or overlap only slightly, and that functional can close a real gap."]}, "run_times": {"this_property": ["HSE06 single point with band energies (4 atoms, 5×5×5 k-mesh, bands at 8 k-points): 10 s on 16 vCPUs (Intel Xeon).", "HSE06+SOC single point with band energies, 5 runs (4 atoms, 5×5×5 k-mesh): from 58 s to 95 s (both of those: bands at 3 k-points) on 16 vCPUs (Intel Xeon), summing to 6.7 min.", "Together these used 1.8 vCPU-hours."]}}